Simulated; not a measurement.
{"material": "amorphous Ta₀.₆Ga₀.₄O₂.₁ on GaN", "family": "amorphous insulators on GaN and silicon carbide", "design": {"channel": "GaN", "host": "Ta", "guest": "Ga", "share": 0.4, "nitrogen": 0}, "what": "one cell of amorphous Ta₀.₆Ga₀.₄O₂.₁", "formula": "Ga14Ta20O71", "method": "Quenched from the melt with the learned potential PET-MAD, which also gave the vibrations, and relaxed with its cell in r²SCAN (our DFT code). The gap with vibrations is from one snapshot, so its difference from the gap at rest is noisy. A gap is at Γ. It passes over one filled level for every 20 anions, and up to as many empty ones that are spread over fewer than ten atoms. The optical permittivity is from r²SCAN in VASP.", "check_against_measurements": {"summary": "Barriers for holes were compared with 18 photoemission values from three groups, mostly of simple oxides on GaN. A change of insulator within one group's values was 0.63 eV off, against 1.03 eV for predicting no change, but among the metal oxides alone it was hardly better than predicting no change. Barriers for electrons failed the same check (1.6 eV off, no better than no change), and oxynitrides, the interface's own dipole and the other properties are unchecked.", "properties": {"barrier for holes": {"bar": "missed, with an error in a change of 0.63 eV, where 0.5 was allowed and predicting no change gives 1.03", "least_change_taken_as_resolved": "0.65 eV"}}, "failed": {"barrier for electrons": "an error in a change of 1.63 eV, against a bar of 0.50 and 1.60 for predicting no change"}}, "known_limit": "Against 12 measured cases on GaN and SiC, ten of this method's conduction edges were within about 0.8 eV, as often high as low. MgO's was about 3 eV too low, and that of an oxide of Al and Ti 1.5 eV too high. So a change in the barrier for electrons between insulators was no better than predicting none.", "caveats": ["By our own rule, a cell is partly crystallised if its cations' strongest Bragg peak is over half a perfect crystal's. Glassy ones have 0.15 to 0.4 of it, and some lie between.", "The hybrid's gaps of these glasses can miss those of real films by about 2 eV either way. Silica's is 9.9 eV against a measured 8.9 (Afanas'ev and Stesmans, 2000), and MgO's barriers on GaN are 2.3 eV for holes and 0.1 for electrons, against a measured 1.2 and 2.8 (Supardan and colleagues, 2019)."], "quench_ps": 13.8, "partly_crystallised": false, "density_g_cm3": 5.651, "optical_permittivity_zz": 3.272, "gap_ev": {"r2scan": 3.931, "hse06": 5.044, "dielectric_dependent_pbe0": 6.344, "dielectric_dependent_pbe0_with_vibrations": 6.209}, "cations": {"Ga": {"anions_around": 4.286, "median_bond_angstrom": 1.865}, "Ta": {"anions_around": 5.45, "median_bond_angstrom": 1.951}}, "largest_force_left_ev_angstrom": 0.055, "structure_from_learned_potential": {"lattice_angstrom": [[11.893, 0.0, 0.0], [0.0, 11.893, 0.0], [0.0, 0.0, 11.893]], "sites_fractional": [["O", 0.5282, 0.0427, 0.5627], ["O", 0.4421, 0.1765, 0.1393], ["O", 0.6565, 0.5696, 0.624], ["O", 0.2356, 0.2102, 0.4864], ["O", 0.8039, 0.6445, 0.4696], ["O", 0.7435, 0.7864, 0.6374], ["O", 0.9416, 0.0956, 0.9028], ["O", 0.1052, 0.789, 0.1891], ["Ta", 0.9723, 0.7916, 0.1082], ["O", 0.4064, 0.6936, 0.2575], ["Ta", 0.3888, 0.7146, 0.8962], ["O", 0.4313, 0.0737, 0.3809], ["O", 0.6958, 0.7834, 0.8665], ["Ta", 0.3623, 0.6075, 0.1403], ["Ta", 0.5865, 0.4164, 0.2077], ["O", 0.5723, 0.8667, 0.2977], ["Ga", 0.4, 0.0478, 0.0502], ["O", 0.3056, 0.4504, 0.3899], ["O", 0.485, 0.8391, 0.928], ["O", 0.6797, 0.8056, 0.0964], ["Ga", 0.2027, 0.3419, 0.3929], ["Ga", 0.0473, 0.9056, 0.6254], ["Ta", 0.385, 0.1557, 0.5308], ["O", 0.8997, 0.934, 0.116], ["O", 0.8501, 0.2711, 0.296], ["O", 0.3671, 0.7387, 0.6317], ["Ta", 0.1068, 0.4049, 0.6627], ["O", 0.5644, 0.3231, 0.0663], ["O", 0.4015, 0.2188, 0.6732], ["O", 0.9899, 0.8995, 0.7721], ["Ga", 0.9982, 0.2575, 0.2495], ["O", 0.0883, 0.3678, 0.4993], ["O", 0.4625, 0.2751, 0.4657], ["O", 0.858, 0.5115, 0.9774], ["Ta", 0.9614, 0.5697, 0.8776], ["O", 0.5342, 0.6614, 0.78], ["Ga", 0.0881, 0.8167, 0.8675], ["O", 0.0814, 0.5028, 0.9787], ["O", 0.9474, 0.8486, 0.5246], ["Ga", 0.657, 0.973, 0.6368], ["O", 0.4369, 0.4619, 0.618], ["O", 0.999, 0.4648, 0.7624], ["O", 0.1632, 0.81, 0.6214], ["Ta", 0.6078, 0.1623, 0.1406], ["Ta", 0.0495, 0.1884, 0.5249], ["Ga", 0.3868, 0.3592, 0.7291], ["Ga", 0.4704, 0.6109, 0.6465], ["O", 0.29, 0.7242, 0.0394], ["O", 0.7661, 0.9757, 0.9356], ["O", 0.4356, 0.3681, 0.8753], ["Ta", 0.134, 0.4344, 0.1107], ["O", 0.0938, 0.8888, 0.0015], ["Ta", 0.8114, 0.8061, 0.4773], ["Ta", 0.4168, 0.8945, 0.6096], ["O", 0.8335, 0.6154, 0.7838], ["O", 0.8209, 0.832, 0.3219], ["O", 0.6912, 0.9192, 0.4885], ["O", 0.0655, 0.0453, 0.5765], ["O", 0.5142, 0.6356, 0.4919], ["O", 0.6345, 0.0568, 0.248], ["O", 0.9683, 0.7229, 0.9614], ["O", 0.1646, 0.5602, 0.6123], ["Ta", 0.7698, 0.2579, 0.426], ["Ga", 0.4337, 0.4242, 0.4611], ["O", 0.3171, 0.9535, 0.1257], ["O", 0.0835, 0.674, 0.7966], ["O", 0.1424, 0.3308, 0.2481], ["O", 0.6419, 0.666, 0.3287], ["O", 0.9846, 0.1697, 0.1226], ["O", 0.3291, 0.6039, 0.7912], ["Ga", 0.6969, 0.7877, 0.2456], ["Ta", 0.5692, 0.0063, 0.3928], ["O", 0.0573, 0.2555, 0.6754], ["O", 0.2126, 0.5542, 0.1709], ["O", 0.4529, 0.6129, 0.0053], ["O", 0.5415, 0.8929, 0.7074], ["O", 0.2564, 0.8006, 0.8374], ["O", 0.8863, 0.2205, 0.5223], ["Ta", 0.213, 0.681, 0.696], ["O", 0.2363, 0.3841, 0.7401], ["O", 0.4355, 0.465, 0.1631], ["Ta", 0.4025, 0.2953, 0.0075], ["O", 0.2568, 0.3508, 0.0461], ["Ta", 0.6995, 0.6837, 0.7437], ["O", 0.4582, 0.8646, 0.4617], ["O", 0.6755, 0.1348, 0.4364], ["O", 0.7507, 0.1633, 0.0673], ["O", 0.3673, 0.1577, 0.9434], ["O", 0.6315, 0.2757, 0.2638], ["Ta", 0.6366, 0.8864, 0.9737], ["Ga", 0.5007, 0.7406, 0.3712], ["Ta", 0.8858, 0.08, 0.0456], ["Ga", 0.2139, 0.8533, 0.093], ["O", 0.5589, 0.0271, 0.0315], ["Ga", 0.8614, 0.5201, 0.1298], ["O", 0.8903, 0.6694, 0.1668], ["O", 0.7799, 0.0329, 0.6943], ["O", 0.0453, 0.1723, 0.3687], ["O", 0.5531, 0.4681, 0.3605], ["O", 0.3159, 0.0103, 0.6051], ["Ga", 0.8673, 0.9958, 0.809], ["O", 0.9777, 0.4229, 0.1657], ["Ta", 0.6686, 0.5594, 0.4634], ["O", 0.7299, 0.4103, 0.4657], ["O", 0.7171, 0.4909, 0.1784]]}, "structure_after_r2scan": {"lattice_angstrom": [[11.501, 0.22, 0.086], [0.22, 12.131, -0.13], [0.086, -0.13, 12.077]], "sites_fractional": [["O", 0.5471, 0.0624, 0.5562], ["O", 0.4397, 0.1777, 0.1379], ["O", 0.6564, 0.5742, 0.6204], ["O", 0.2383, 0.2145, 0.4856], ["O", 0.8103, 0.6488, 0.4722], ["O", 0.739, 0.7856, 0.6407], ["O", 0.9316, 0.0912, 0.8967], ["O", 0.1028, 0.7961, 0.1904], ["Ta", 0.9656, 0.8023, 0.1155], ["O", 0.4167, 0.7035, 0.2464], ["Ta", 0.3903, 0.7151, 0.894], ["O", 0.4465, 0.0655, 0.3812], ["O", 0.6893, 0.7844, 0.8664], ["Ta", 0.3636, 0.6187, 0.1356], ["Ta", 0.5852, 0.4163, 0.2082], ["O", 0.5895, 0.8635, 0.3303], ["Ga", 0.3958, 0.0555, 0.0473], ["O", 0.3035, 0.4487, 0.3929], ["O", 0.4798, 0.84, 0.931], ["O", 0.6587, 0.8113, 0.1112], ["Ga", 0.1994, 0.345, 0.3937], ["Ga", 0.0525, 0.9082, 0.6349], ["Ta", 0.3992, 0.1513, 0.5297], ["O", 0.8978, 0.9438, 0.1376], ["O", 0.874, 0.2712, 0.2841], ["O", 0.3561, 0.7014, 0.626], ["Ta", 0.1016, 0.4005, 0.6589], ["O", 0.5636, 0.32, 0.0683], ["O", 0.4114, 0.2188, 0.6685], ["O", 0.9861, 0.8984, 0.7755], ["Ga", 0.0246, 0.2247, 0.2477], ["O", 0.0799, 0.368, 0.4981], ["O", 0.4674, 0.2696, 0.4577], ["O", 0.8515, 0.53, 0.9792], ["Ta", 0.9669, 0.5712, 0.8821], ["O", 0.5248, 0.6622, 0.779], ["Ga", 0.0815, 0.8161, 0.8749], ["O", 0.0865, 0.5034, 0.9796], ["O", 0.9641, 0.8341, 0.5373], ["Ga", 0.6289, 0.9596, 0.6426], ["O", 0.4466, 0.4572, 0.6138], ["O", 0.998, 0.46, 0.7706], ["O", 0.1875, 0.8233, 0.6343], ["Ta", 0.6089, 0.1611, 0.1436], ["Ta", 0.0651, 0.1808, 0.5224], ["Ga", 0.3964, 0.3581, 0.7236], ["Ga", 0.4843, 0.6039, 0.6363], ["O", 0.2873, 0.7341, 0.04], ["O", 0.7819, 0.9521, 0.9579], ["O", 0.4384, 0.3644, 0.8693], ["Ta", 0.1312, 0.4469, 0.1186], ["O", 0.0797, 0.899, 0.005], ["Ta", 0.8211, 0.8068, 0.4879], ["Ta", 0.3548, 0.8698, 0.5911], ["O", 0.8347, 0.617, 0.7853], ["O", 0.8306, 0.8326, 0.3366], ["O", 0.7051, 0.9281, 0.503], ["O", 0.0592, 0.0425, 0.5792], ["O", 0.521, 0.6416, 0.4846], ["O", 0.6417, 0.0505, 0.2401], ["O", 0.9749, 0.7228, 0.9749], ["O", 0.1509, 0.5571, 0.6166], ["Ta", 0.786, 0.2659, 0.4101], ["Ga", 0.4367, 0.4157, 0.4597], ["O", 0.3064, 0.9678, 0.1194], ["O", 0.0682, 0.6803, 0.7943], ["O", 0.1383, 0.3316, 0.2474], ["O", 0.6506, 0.6575, 0.3221], ["O", 0.0048, 0.1581, 0.1133], ["O", 0.3102, 0.5964, 0.8054], ["Ga", 0.7145, 0.7762, 0.2501], ["Ta", 0.5973, 0.016, 0.3944], ["O", 0.0627, 0.2516, 0.6699], ["O", 0.2124, 0.564, 0.1725], ["O", 0.4541, 0.6146, 0.9993], ["O", 0.498, 0.8758, 0.6641], ["O", 0.2503, 0.7977, 0.8408], ["O", 0.8982, 0.2266, 0.5101], ["Ta", 0.2114, 0.6661, 0.7026], ["O", 0.2397, 0.3827, 0.7257], ["O", 0.4389, 0.4779, 0.1618], ["Ta", 0.4058, 0.296, 0.0006], ["O", 0.2619, 0.3569, 0.0514], ["Ta", 0.6983, 0.6851, 0.745], ["O", 0.3891, 0.8375, 0.4473], ["O", 0.7016, 0.1392, 0.4192], ["O", 0.7565, 0.1589, 0.0669], ["O", 0.3674, 0.1605, 0.9408], ["O", 0.6395, 0.2737, 0.2587], ["Ta", 0.634, 0.884, 0.9838], ["Ga", 0.4969, 0.7449, 0.3709], ["Ta", 0.895, 0.0743, 0.0435], ["Ga", 0.2088, 0.8634, 0.0926], ["O", 0.5602, 0.0286, 0.0276], ["Ga", 0.8504, 0.5458, 0.128], ["O", 0.8569, 0.6953, 0.1693], ["O", 0.7292, 0.0147, 0.7368], ["O", 0.0636, 0.1491, 0.3678], ["O", 0.5542, 0.4647, 0.3607], ["O", 0.3113, 0.018, 0.5824], ["Ga", 0.8518, 0.9853, 0.818], ["O", 0.9789, 0.4712, 0.1746], ["Ta", 0.6769, 0.5646, 0.4555], ["O", 0.7449, 0.4176, 0.4522], ["O", 0.713, 0.4905, 0.1738]]}, "run_times": ["r²SCAN and HSE06 on the channel's crystal in our DFT code (4 atoms): 11 s on 16 vCPUs (Intel Xeon).", "melt, quench and vibrations of the glass with PET-MAD, 6 runs (105 atoms): 2,636 to 2,889 s each on 4 vCPUs (AMD EPYC).", "r²SCAN relaxation of the glass in our DFT code, 6 runs (105 atoms): 192 to 932 s each on 16 vCPUs (AMD EPYC, Intel Xeon).", "levels of the glass in our DFT code, once with HSE06 and twice with dielectric-dependent PBE0, 6 runs (105 atoms): 303 to 545 s each on 16 vCPUs (AMD EPYC, Intel Xeon).", "melt and quench of the insulator on the channel with PET-MAD, 10 runs (289 atoms): 1,461 to 2,188 s each on 16 vCPUs (AMD EPYC).", "r²SCAN relaxation of the stack in our DFT code, 10 runs (379 atoms): 429 to 656 s each on 16 vCPUs (AMD EPYC, Intel Xeon)."]}